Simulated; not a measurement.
{"formula": "Zn3MnSe4", "space_group": "I-42m", "property": "infrared spectrum", "method": {"name": "r²SCAN, from the harmonic vibrations at Γ and the Born charges, with those charges from Berry phases, and with the electronic permittivity in PBEsol+U (U = 3.9 eV on Mn)", "program": "dft", "known_error": "In our tests of r²SCAN on 200 measured infrared and Raman lines of 41 crystals, half of the frequencies were within 1.6% and nine in ten within 7%, soft ones worst, but no intensity was compared with a measurement; none of those tests was on a magnet."}, "notes": ["By symmetry, the optical modes are 2A1 + 2B1, seen in Raman spectra alone; 4B2 + 6E, seen in both Raman and infrared spectra; and A2, seen in neither.", "Only a few kinds of bond are examined in naming a mode's motion, so it may also stretch others.", "The magnetic order has less symmetry than the atoms, and the modes are averaged over its domains, so any splitting that it causes is left out.", "The lines are at their harmonic, transverse frequencies. Stability away from Γ wasn't calculated. Intensities are areas, averaged over directions and for a mole of the formula as it's written. A relative one has the largest as 100, and is null where symmetry forbids the line. Brackets give the direction of the field that is absorbed. Only the main shares of the kinetic energy are given.", "The remaining notes are on the crystal's structure and ground state.", "r²SCAN can choose the wrong magnetic order, or give one to a crystal that really has none."], "caution": "Some of these results are doubtful; see the notes after them.", "values": {"infrared_active_lines": 10, "strongest_line_cm-1": 199, "its_intensity_km_per_mol": 660, "total_intensity_km_per_mol": 1368, "highest_polar_longitudinal_frequency_cm-1": 246, "lines": [{"frequency_cm-1": 70, "symmetry": "E (⊥ c)", "relative_intensity": 0, "raman_active": true, "kinetic_energy": "Zn 44%, Se 42%"}, {"frequency_cm-1": 80, "symmetry": "B1", "relative_intensity": null, "raman_active": true, "kinetic_energy": "Zn 70%, Se 30%"}, {"frequency_cm-1": 85, "symmetry": "B2 (∥ c)", "relative_intensity": 0, "raman_active": true, "kinetic_energy": "Se 37%, Zn 33%, Mn 29%"}, {"frequency_cm-1": 92, "symmetry": "E (⊥ c)", "relative_intensity": 0, "raman_active": true, "kinetic_energy": "Zn 48%, Se 42%"}, {"frequency_cm-1": 174, "symmetry": "A1", "relative_intensity": null, "raman_active": true, "kinetic_energy": "Se 100%"}, {"frequency_cm-1": 176, "symmetry": "A2", "relative_intensity": null, "raman_active": false, "kinetic_energy": "Se 100%"}, {"frequency_cm-1": 180, "symmetry": "E (⊥ c)", "relative_intensity": 2, "raman_active": true, "kinetic_energy": "Zn 85%", "motion": "stretches Zn–Se"}, {"frequency_cm-1": 189, "symmetry": "A1", "relative_intensity": null, "raman_active": true, "kinetic_energy": "Se 100%"}, {"frequency_cm-1": 196, "symmetry": "B2 (∥ c)", "relative_intensity": 14, "raman_active": true, "kinetic_energy": "Zn 85%", "motion": "stretches Zn–Se"}, {"frequency_cm-1": 199, "symmetry": "E (⊥ c)", "relative_intensity": 100, "raman_active": true, "kinetic_energy": "Zn 50%, Se 49%", "motion": "stretches Zn–Se"}, {"frequency_cm-1": 206, "symmetry": "B2 (∥ c)", "relative_intensity": 50, "raman_active": true, "kinetic_energy": "Zn 44%, Se 42%", "motion": "stretches Zn–Se"}, {"frequency_cm-1": 207, "symmetry": "E (⊥ c)", "relative_intensity": 2, "raman_active": true, "kinetic_energy": "Se 63%, Zn 37%", "motion": "stretches Zn–Se"}, {"frequency_cm-1": 212, "symmetry": "B1", "relative_intensity": null, "raman_active": true, "kinetic_energy": "Se 70%, Zn 30%", "motion": "stretches Zn–Se"}, {"frequency_cm-1": 222, "symmetry": "E (⊥ c)", "relative_intensity": 34, "raman_active": true, "kinetic_energy": "Mn 54%, Se 44%", "motion": "stretches Mn–Se"}, {"frequency_cm-1": 230, "symmetry": "B2 (∥ c)", "relative_intensity": 4, "raman_active": true, "kinetic_energy": "Se 54%, Mn 43%", "motion": "stretches Mn–Se"}]}, "structure": {"cell": {"a": 5.72, "c": 11.429}, "sites": [["Zn", "2a", 0, 0, 0], ["Zn", "4d", 0, 0.5, 0.25], ["Mn", "2b", 0, 0, 0.5], ["Se", "8i", 0.2444, 0.2444, 0.1273]], "relaxed_in": "r²SCAN", "starting_structure": "a guess, made by putting other elements into another crystal's structure, and relaxing or resizing it with learned potentials"}, "ground_state": {"method": "r²SCAN", "program": "dft", "energy_above_hull_meV_per_atom": 12, "magnetic_order": "antiferromagnetic"}, "notes_on_the_results": {"notes": ["Those differ slightly, which adds to the error of any difference between the runs, and can by itself fail a check.", "HSE06 gave no electronic permittivity. The response to a field didn't converge with the k-points of our usual mesh, and no finer one was run. So PBEsol stood in for HSE06, with a U of 3.9 eV on Mn. In our tests PBEsol+U's value was 8 to 34% above HSE06's in seven magnets, and 81% in one with a narrow gap, so it doesn't compare well with another crystal's in HSE06.", "The Born charges, as means over directions and each element's atoms, are 2.07 for Zn, 1.87 for Mn and −2.02 for Se.", "The remaining notes are on the crystal's structure and ground state.", "Without a U, the gap in r²SCAN of a compound with moments on an open d shell can be several times too narrow."]}, "run_times": {"this_property": ["r²SCAN finite-difference Γ-point phonons with their ground state (16 atoms, 60 k-points, spin-polarised): 13 min on 16 vCPUs (Intel Xeon).", "r²SCAN single point with Berry-phase polarisation, 25 runs (16 atoms, 5×5×5 k-mesh, spin-polarised): 30 s to 3.2 min each on 16 vCPUs (Intel Xeon), summing to 43 min.", "HSE06 single point (16 atoms, 15 k-points, spin-polarised): 58 s on 16 vCPUs (Intel Xeon).", "HSE06 DFPT permittivity and Born charges with their ground state (16 atoms, 15 k-points, spin-polarised): 32 min on 32 vCPUs (Intel Xeon).", "PBEsol+U single point (16 atoms, 30 k-points, spin-polarised): 20 s on 4 vCPUs (AMD EPYC).", "PBEsol+U single point (16 atoms, 120 k-points, spin-polarised): 37 s on 16 vCPUs (Intel Xeon).", "PBEsol+U single point with band energies, 2 runs (16 atoms, 120 k-points, spin-polarised): 37 s (bands at 11 k-points) and 39 s (bands at 67 k-points) on 16 vCPUs (Intel Xeon).", "PBEsol+U DFPT permittivity and Born charges with their ground state (16 atoms, 15 k-points, spin-polarised): 3.4 min on 16 vCPUs (Intel Xeon).", "PBEsol+U DFPT permittivity and Born charges with their ground state (16 atoms, 64 k-points, 256-point k-mesh for the density and further k-points of its own for the field's response, spin-polarised): 2.5 min on 32 vCPUs (Intel Xeon).", "Together these used 35 vCPU-hours."]}}